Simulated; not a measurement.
{"formula": "C2H3AgN3O4Re", "space_group": "P-1", "property": "relaxed structure and formation energy", "method": {"name": "r²SCAN+rVV10", "program": "dft", "known_error": "On molecular and organic crystals with hydrogen in our tests, none with a Hubbard U, it put 14 formation energies 0.1 eV per atom below their measured enthalpies, and made volumes 5% too small, on average. Its competing phases and elements may have used any of our builds. Put on one zero, their energies agreed within 0.13 meV per atom in nine of ten, but about one magnetic run in fifty ended in another state."}, "notes": ["The values with spin–orbit coupling rest on a further run, with no atom moved. All the others leave it out.", "The hull is built from a list of measured and predicted phases of these elements, in the same method. Most of those were relaxed by a learned potential and then loosely by DFT, which in a few left the potential's cell as it was.", "In our tests the cohesive energies of 22 transition metals missed by 0.4 eV per atom on average, and a compound carries its elements' errors in proportion.", "The formation energy leaves out zero-point energy, which matters with so much hydrogen, and in our tests those of compounds rich in N–H bonds lay 0.06 to 0.19 eV per atom below their measured enthalpies.", "An organic compound can lie far above the hull and still keep, since its bonds change only over high barriers.", "The groups are judged by their atoms' distances, and leave out bonds to metals.", "A label such as Ag1 counts that element's sites, in the structure's order.", "Our list of phases has no other structure of this formula, so none was compared.", "r²SCAN+rVV10 puts Cu's and Ag's filled d levels too high, so such a compound's gap is typically 0.6 to 1.1 eV too narrow, and can close."], "structure": {"cell": {"a": 6.206, "b": 7.517, "c": 14.206, "alpha": 89.05, "beta": 81.73, "gamma": 89.19}, "sites": [["Ag", "2i", 0.2144, 0.1992, 0.2274], ["Ag", "2i", 0.2186, 0.6969, 0.2447], ["Re", "2i", 0.2576, 0.4838, 0.8095], ["Re", "2i", 0.3123, 1, 0.6676], ["C", "2i", 0.209, 0.2683, 0.4456], ["C", "2i", 0.2381, 0.7865, 0.0273], ["C", "2i", 0.2494, 0.0728, 0.0183], ["C", "2i", 0.2547, 0.5525, 0.448], ["O", "2i", 0.0163, 0.5678, 0.8711], ["O", "2i", 0.1061, 0.1514, 0.6531], ["O", "2i", 0.2523, 0.8783, 0.7736], ["O", "2i", 0.2694, 0.5164, 0.6881], ["O", "2i", 0.2672, 0.2572, 0.8324], ["O", "2i", 0.3314, 0.858, 0.5732], ["O", "2i", 0.4399, 0.8948, 0.3388], ["O", "2i", 0.4772, 0.5774, 0.8528], ["N", "2i", 0.2039, 0.3306, 0.3591], ["N", "2i", 0.2321, 0.8452, 0.1141], ["N", "2i", 0.2321, 0.5111, 0.3607], ["N", "2i", 0.239, 0.0273, 0.1084], ["N", "2i", 0.2407, 0.4039, 0.503], ["N", "2i", 0.2494, 0.9255, 0.9654], ["H", "2i", 0.1933, 0.1303, 0.467], ["H", "2i", 0.2333, 0.6486, 0.0086], ["H", "2i", 0.2557, 0.919, 0.8922], ["H", "2i", 0.2433, 0.4013, 0.5751], ["H", "2i", 0.2562, 0.2065, 0.9898], ["H", "2i", 0.2797, 0.6841, 0.4734]], "relaxed_in": "r²SCAN+rVV10", "before_relaxation": {"source": "a measured one from the Crystallography Open Database", "space_group": "P-1", "cell": {"a": 6.351, "b": 7.719, "c": 14.202, "alpha": 89.45, "beta": 81.69, "gamma": 89.23}, "sites": [["Ag", "2i", 0.211, 0.2066, 0.2258], ["Ag", "2i", 0.2135, 0.7042, 0.2449], ["Re", "2i", 0.2626, 0.4857, 0.8107], ["Re", "2i", 0.3177, 0.9991, 0.6664], ["C", "2i", 0.2117, 0.2844, 0.443], ["C", "2i", 0.2279, 0.7938, 0.03], ["C", "2i", 0.2513, 0.0697, 0.0182], ["C", "2i", 0.2519, 0.5593, 0.4462], ["O", "2i", 0.0231, 0.563, 0.8699], ["O", "2i", 0.1314, 0.1561, 0.6492], ["O", "2i", 0.2426, 0.8871, 0.7723], ["O", "2i", 0.2772, 0.5152, 0.6897], ["O", "2i", 0.279, 0.2676, 0.8344], ["O", "2i", 0.3316, 0.8576, 0.5735], ["O", "2i", 0.4341, 0.9127, 0.337], ["O", "2i", 0.4714, 0.5857, 0.8546], ["N", "2i", 0.2045, 0.3435, 0.3565], ["N", "2i", 0.2233, 0.8506, 0.1152], ["N", "2i", 0.2289, 0.5206, 0.3591], ["N", "2i", 0.239, 0.0305, 0.1084], ["N", "2i", 0.2429, 0.416, 0.5005], ["N", "2i", 0.2459, 0.9254, 0.9662], ["H", "2i", 0.1973, 0.1688, 0.4617], ["H", "2i", 0.2199, 0.6775, 0.0144], ["H", "2i", 0.2524, 0.9187, 0.9056], ["H", "2i", 0.2545, 0.4095, 0.5601], ["H", "2i", 0.2623, 0.1816, 0.9933], ["H", "2i", 0.2717, 0.6706, 0.4675]]}}, "values": {"formation_energy_eV_per_atom": -0.631, "energy_above_hull_meV_per_atom": 184, "cohesive_energy_eV_per_atom": 4.87, "band_gap_eV": 2.93, "gap_is_direct": false, "least_direct_gap_eV": 2.98, "density_g_per_cm3": 4.33, "volume_Å3_per_atom": 11.71, "magnetic_order": "none", "formation_energy_with_spin_orbit_eV_per_atom": -0.626, "band_gap_with_spin_orbit_eV": 2.88, "least_direct_gap_with_spin_orbit_eV": 2.94, "covalent_groups_of_non_metals_per_formula_unit": {"C2H3N3": 1}, "dimensions_of_bonding": 2, "is_polar": false, "nearest_neighbours_Å": {"N–H": 1.03, "C–H": 1.08, "C–N": 1.31, "O–H": 1.72, "Re–O": 1.72, "Ag–N": 2.12}, "neighbours": {"Ag1": "2 N at 2.12 and 2.13 Å (170° apart) and 3 O (1 at 2.68, 1 at 2.74 and 1 at 2.96 Å) [2 more N at 3.05 to 3.13 Å]", "Ag2": "2 N at 2.14 and 2.15 Å (170° apart) and 3 O (1 at 2.56, 1 at 2.57 and 1 at 2.99 Å) [1 more O at 3.11 Å]", "Re1 and Re2": "4 O at 1.72 to 1.74 Å [ReO₄ tetrahedron]", "C1, C2, C3 and C4": "1 H at 1.08 Å and 2 N at 1.31 to 1.35 Å (N–C–N 109 to 110°)", "O1, O2 and O7": "1 Re at 1.73 to 1.74 Å and 1 Ag at 2.56 to 2.74 Å (Re–O–Ag 116 to 142°)", "O3": "1 H at 1.72 Å (bonded to another atom), 1 Re at 1.74 Å and 1 Ag at 2.96 Å (Re–O–Ag 101°)", "O4, O5 and O6": "1 Re at 1.72 to 1.73 Å", "O8": "1 Re at 1.74 Å and 2 Ag at 2.68 and 2.99 Å", "N1, N2, N3 and N4": "1 C at 1.31 Å, 1 N at 1.37 Å (C–N–N 107 to 108°) and 1 Ag at 2.12 to 2.15 Å", "N5 and N6": "1 H at 1.03 to 1.04 Å and 2 C at 1.35 Å (C–N–C 106°)", "H1, H2, H5 and H6": "1 C at 1.08 Å", "H3": "1 N at 1.04 Å, facing 1 O at 1.72 Å (N–H···O 172°)", "H4": "1 N at 1.03 Å, facing 1 O at 1.86 Å (N–H···O 151°)"}, "shortest_distances_of_other_pairs_Å": {"Ag–C": 3.11, "Ag–Re": 3.46, "Ag–Ag": 3.75}, "lowest_mixture_of_other_formulas": [{"formula": "NH4HCO3", "space_group": "Pccn", "share_of_atoms": 0.357, "formation_energy_eV_per_atom": -0.965, "structure_is_from": "the Materials Project"}, {"formula": "ReO2", "space_group": "Pbcn", "share_of_atoms": 0.214, "formation_energy_eV_per_atom": -1.69, "structure_is_from": "the Materials Project"}, {"formula": "N2", "space_group": "P4_2/mnm", "share_of_atoms": 0.143, "formation_energy_eV_per_atom": -0.047, "structure_is_from": "the Materials Project"}, {"formula": "C3H3O3N3", "space_group": "C2/c", "share_of_atoms": 0.143, "formation_energy_eV_per_atom": -0.711, "structure_is_from": "the Materials Project"}, {"formula": "Ag", "share_of_atoms": 0.071}, {"formula": "C", "share_of_atoms": 0.071}], "energy_above_that_mixture_meV_per_atom": 184}, "measured": ["Measured at an unlisted temperature: a = 6.351 Å, b = 7.719 Å, c = 14.202 Å, α = 89.45°, β = 81.69° and γ = 89.23° (Lin et al., Inorganic Chemistry, 2009; COD 4303737). The relaxed volume is 4.8% smaller. In the measured cell, the relaxed fractional coordinates put every atom but H within 0.17 Å of its measured place, and every H within 0.31 Å. A measured place of H is often rough, above all where it was found with X-rays, which hardly see H and put it too near the atom that it is bonded to.", "Measured: volume 12.30 Å³/atom (296 K, diffraction)."], "notes_on_the_results": {"notes": ["DFT reaches this structure both by itself and after a learned potential has taken the relaxation's first steps. No distortion of lower symmetry was looked for, except any that an order of spins or orbitals brings, so the crystal may be unstable against one.", "Through its 3 O and 2 N, each Ag shares corners with 1 Ag (Ag–O–Ag 83°) and 3 Re. Through its 4 O, each Re shares corners with 3 Ag. That count leaves out C.", "The strongest bonds, judged by their lengths, form layers and separate ReO₄ groups, and the shortest contact between those is O–H at 1.72 Å. That joins two of one kind of part, and not parts of different kinds. Between atoms other than H it is Ag–O at 2.68 Å.", "The formation energy is relative to fcc Ag, hcp Re, graphite, O₂ molecules, N₂ molecules and H₂ molecules.", "The relaxed crystal is itself among the listed phases, and the Materials Project or the COD lists a sample in its space group.", "No moments survive from a start with parallel spins.", "The band gap is indirect, from the zone-boundary point k = (0.5, 0, 0.5) to the zone-boundary point k = (0, 0.5, 0). The least direct gap lies at the zone-boundary point k = (0.5, 0, 0.5). Here k is in the reciprocal axes of the conventional cell."]}, "run_times": {"relaxation_and_ground_state": ["The learned potential PET-MAD, first guess at the structure, which DFT may not use (56 atoms): 36 s on 4 vCPUs (AMD EPYC).", "r²SCAN+rVV10 single point, 3 runs (56 atoms): from 10 s (12 k-points) to 23 s (18 k-points, spin-polarised) on 16 vCPUs (AMD EPYC), summing to 55 s.", "r²SCAN+rVV10 relaxation, 4 runs (56 atoms): from 19 s (12 k-points, 4 steps) to 63 s (18 k-points, 13 steps) on 16 vCPUs (AMD EPYC), summing to 2.4 min.", "r²SCAN+rVV10 single point with band energies, 2 runs (56 atoms, 18 k-points): 26 s (bands at 36 k-points) and 42 s (bands at 72 k-points) on 16 vCPUs (AMD EPYC).", "r²SCAN+rVV10+SOC single point with band energies (56 atoms, 12 k-points, bands at 12 k-points): 35 s on 16 vCPUs (AMD EPYC).", "Together these used 83 vCPU-minutes."]}}